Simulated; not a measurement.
{"formula": "CaSnN2", "space_group": "R-3m", "property": "Seebeck coefficient against doping and temperature", "of": {"carriers": "holes"}, "method": {"name": "Boltzmann equation at a constant relaxation time, on r²SCAN's bands with spin–orbit coupling", "program": "The DFT code and BoltzTraP2 26.3.1", "known_error": "In our only tests with gaps over 1 eV in r²SCAN, on three oxides and TiCoSb, whose gaps reach 2.2 eV, it fell short of all 14 measured coefficients, typically by a third."}, "notes": ["BoltzTraP2 interpolated the bands from 476 k-points that symmetry leaves distinct, and misses further points near the edges by about 2 meV.", "Each mass is that of one parabolic band with as many holes and the same conductivity or Seebeck coefficient.", "The values without an axis are for grains of all orientations side by side.", "While one sign of carrier conducts, the coefficient depends on how the relaxation time changes with energy, and not on its length. The second set of values has scattering in proportion to the density of states, which in doped crystals missed measurements by more, nearly always falling short, and sometimes had the wrong sign.", "Doping only moves the Fermi level in the static crystal's bands, which is crude at 10²¹ per cm³. Phonon drag and polarons are left out, and whether the crystal can be so doped or so heated isn't calculated.", "The remaining notes are on the crystal's structure and ground state.", "The gap in r²SCAN is typically 20 to 30% too narrow, by our tests."], "caution": "Some of these results are doubtful; see the notes after them.", "values": {"net_doping_per_cm3": [1e+18, 1e+19, 1e+20, 1e+21], "seebeck_coefficient_microvolt_per_K": {"300 K": [680, 483, 292, 128], "600 K": [786, 588, 390, 203], "900 K": [839, 641, 443, 250]}, "seebeck_coefficient_with_scattering_by_density_of_states_microvolt_per_K": {"300 K": [556, 360, 183, 67], "600 K": [695, 497, 303, 133], "900 K": [763, 565, 368, 182]}, "seebeck_coefficient_by_axis_microvolt_per_K": {"a": {"300 K": [714, 516, 318, 137], "600 K": [798, 600, 402, 210], "900 K": [845, 646, 448, 253]}, "c": {"300 K": [630, 434, 248, 104], "600 K": [757, 559, 363, 185], "900 K": [824, 626, 429, 240]}}, "conductivity_over_relaxation_time_1e18_per_ohm_m_s": {"300 K": [0.036, 0.36, 3.5, 31], "600 K": [0.029, 0.29, 2.9, 27], "900 K": [0.024, 0.24, 2.4, 22]}, "conductivity_over_relaxation_time_by_axis_1e18_per_ohm_m_s": {"a": {"300 K": [0.032, 0.32, 3.3, 34], "600 K": [0.031, 0.31, 3.1, 30], "900 K": [0.026, 0.26, 2.6, 25]}, "c": {"300 K": [0.043, 0.43, 3.9, 26], "600 K": [0.025, 0.25, 2.5, 21], "900 K": [0.019, 0.19, 1.9, 17]}}, "fermi_level_below_the_valence_band_top_eV": {"300 K": [-0.12, -0.06, 0.0, 0.08], "600 K": [-0.33, -0.21, -0.09, 0.05], "900 K": [-0.56, -0.38, -0.2, -0.01]}, "conductivity_mass_in_electron_masses": {"300 K": [0.79, 0.79, 0.81, 0.9], "600 K": [0.98, 0.98, 0.98, 1.1], "900 K": [1.2, 1.2, 1.2, 1.3]}, "seebeck_mass_in_electron_masses": {"300 K": [4.3, 4.3, 4.4, 4.9], "600 K": [4.8, 4.8, 4.8, 4.9], "900 K": [4.8, 4.9, 4.9, 4.9]}, "highest_power_factor_over_relaxation_time_1e10_W_per_m_K2_s": {"300 K": 51, "600 K": 110, "900 K": 140}, "doping_at_that_power_factor_per_cm3": {"300 K": 9e+20, "600 K": 1e+21, "900 K": 1e+21}, "seebeck_coefficient_at_that_power_factor_microvolt_per_K": {"300 K": 135, "600 K": 203, "900 K": 250}, "gap_of_these_bands_eV": 2.16}, "structure": {"cell": {"a": 3.308, "c": 16.536}, "sites": [["Ca", "3a", 0, 0, 0], ["Sn", "3b", 0, 0, 0.5], ["N", "6c", 0, 0, 0.2393]], "relaxed_in": "r²SCAN", "starting_structure": "a calculated one from the Alexandria database"}, "ground_state": {"method": "r²SCAN", "program": "dft", "energy_above_hull_meV_per_atom": 0, "magnetic_order": "none"}, "notes_on_the_results": {"notes": ["The bands have a gap of 2.16 eV, against a gap of 2.16 eV without spin–orbit coupling.", "Within 0.3 eV of their top, the valence bands have maxima at Γ (one valley), at a point near k = (0, 0.12, 0.67) (6 valleys, 0.03 eV lower), at the zone-boundary point k = (0, 0, 1.5) (one valley, 0.08 eV lower) and at a point near k = (0, 0.12, 0.24) (6 valleys, 0.12 eV lower). Here k is in the reciprocal axes of the conventional cell. Valleys with a barrier of under 15 meV between them count as one.", "The highest power factor is sought among the dopings of 10¹⁷ to 10²¹ per cm³ that give the coefficient the carriers' own sign, and leave the Fermi level within 0.5 eV of the gap. At 600 and 900 K it is still rising at one of those limits."]}, "run_times": {"this_property": ["r²SCAN+SOC single point with band energies (4 atoms, 196 k-points, bands at 98 k-points): 17 s on 4 vCPUs (Intel Xeon).", "r²SCAN+SOC single point with band energies, 2 runs (4 atoms, 196 k-points): 9 s (bands at 176 k-points) and 12 s (bands at 230 k-points) on 16 vCPUs (Intel Xeon).", "BoltzTraP2, band interpolation and Boltzmann transport (4 atoms, 6 bands, 476 irreducible k-points): 14 s on 4 vCPUs (AMD EPYC).", "BoltzTraP2, band interpolation and search for valleys (4 atoms, 6 bands, 476 irreducible k-points): 10 s on 4 vCPUs (AMD EPYC).", "Together these used 8.3 vCPU-minutes."]}}